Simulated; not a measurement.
{"what": "Modifying a surface, as before an etch: N replaced by 3 F, on bare ZrN(100)", "coverage": "1 exchange in the cell, which is 1.2 per nm², or 1/8 for each (1×1) cell of the unreconstructed face", "series": "The coverage changes, through 1, 2, 4, 6 and 8 in the cell.", "method": "Plane-wave PAW DFT in our DFT code, with a smooth cutoff centred on 570 eV, a shifted 4×4 mesh, a dipole correction, and Gaussian smearing of 0.2 eV, extrapolated to zero. Slabs and gases were relaxed in r²SCAN+rVV10. RPBE and rev-vdW-DF2 are single points on the r²SCAN+rVV10 structures and lattice, and of those only rev-vdW-DF2 has dispersion. The cell keeps the untreated lattice, so a modified layer can be strained. Energies have no zero-point, thermal or spin–orbit terms, and none is a barrier. Each slab's energy had a search for lower electronic states, spin-polarised ones included. Each gas is the lowest of a few shapes, in each functional's own lowest spin, which needn't be the measured ground state.", "starting_surface": "Zr₃₂N₃₂, over 83.8 Å². The slab was cut from the bulk crystal, with 4 atomic layers. The lowest 2 are held at the bulk's places.", "search": "Basin hopping with short anneals, on the learned potentials PET-MAD-XS and PET-MAD-S (1.6), which have no spin, tried 5,618 structures, with the added atoms on the surface, in its bonds and beneath it. The lowest structures with other added elements were also tried here, first on a learned potential. The surface's own atoms could move, but none was added or lost beyond the exchange, which fixes only the net composition. A structure didn't count if a molecule had come off, if two like added atoms had bonded, if one lay among the held atoms, or if it stood over 6 Å above the starting top. DFT calculated 16 of them and relaxed 3, with PET-MAD-S choosing the optimiser's steps. DFT ranked them without spin, apart from the few that had a search for lower states. The lowest in this cell needn't be the real surface's form, nor one that it can reach.", "known_errors": "This surface's values haven't been checked against measurements. On elemental metals, r²SCAN+rVV10 overbound 14 measured adatoms by a mean 12% of their bonds (0.41 eV), and RPBE erred by 5%. Against nine measured enthalpies of reactions among main-group gases, the bare electronic energies were off by a mean 2% (0.16 eV) in r²SCAN+rVV10, 8% in RPBE, 5% in rev-vdW-DF2 and 2% in HSE06. Against four of tungsten's fluorides, which also lack spin–orbit coupling, r²SCAN+rVV10 overbound by a mean 7% (0.9 eV). Removal energies haven't been checked against measurements, and aren't etch rates. They can jump by several eV between coverages, with how well the hole heals. Of about 1,600 whose remaining atoms another calculation also reached, a fifth were over 10% lower with the rest in its lowest known form. RPBE's removal energies can be far below the others'. In one test each on Si, TiN and HfO₂, relaxing the slabs in RPBE at its own volume raised them by 1, 5 and 19% (up to 0.65 eV), which closed under a fifth of that difference. A second search, twice as hard and from another seed, ended over 0.05 eV a cell above or below the first in 3 of 78 plain overlayers, and in 33 of 76 rebuilt layers. Those 33 differed by a median 3% of the mean reaction energy (0.04 eV), and four by over 10%. On the same structures and one k-point, VASP differed from our DFT code by a mean 0.7% in both 173 reaction energies (0.01 eV) and 100 removal energies (0.03 eV).", "lowest_structure_in_r²SCAN+rVV10": "The added atoms lie on the surface, and break none of its back bonds.", "reaction_energies_eV (negative is downhill)": [{"reaction": "N(surface) + 3 HF(g) → 3 F(surface) + NH₃(g)", "mean_from_the_starting_surface": {"r²SCAN+rVV10": -4.66, "RPBE": -3.74, "rev-vdW-DF2": -4.0}, "methods_on_its_sign": "they agree"}, {"reaction": "N(surface) + 3/2 F₂(g) → 3 F(surface) + 1/2 N₂(g)", "mean_from_the_starting_surface": {"r²SCAN+rVV10": -12.11, "RPBE": -11.03, "rev-vdW-DF2": -11.3}, "methods_on_its_sign": "they agree"}], "taking_off_an_atom": {"about": "The energy to take one atom of the surface into the gas, alone or with ligands from within 5 Å. PET-MAD-S ranked up to 12 unlike atoms that have enough within that reach, mostly with only their own and the nearest others, and DFT relaxed what the easiest of those left behind. That had no further search, so each value is an upper bound on its reaction's energy in this cell. A lone atom was taken from a modified site. Bonds and moves are net changes, since a like atom can drop into the hole. Only these products were tried.", "from_this_surface": [{"leaves_as": "ZrF(g)", "its_unpaired_electrons_in_r²SCAN+rVV10": 3, "energy_eV": {"r²SCAN+rVV10": 7.94, "RPBE": 6.64, "rev-vdW-DF2": 8.03}, "methods_on_the_sign": "they agree", "bonds_cut": {"Zr–N": 4, "Zr–F": 1}, "its_ligands": "It had 1 of its 1 ligand already.", "atoms_tried": 4, "largest_move_of_the_rest_Å": 0.25}, {"leaves_as": "NF₃(g)", "its_unpaired_electrons_in_r²SCAN+rVV10": 0, "energy_eV": {"r²SCAN+rVV10": 17.64, "RPBE": 15.32, "rev-vdW-DF2": 16.6}, "methods_on_the_sign": "they agree", "bonds_cut": {"Zr–N": 5, "Zr–F": 5}, "its_ligands": "It had none of its 3 ligands, and took 3 from other atoms.", "atoms_tried": 3, "largest_move_of_the_rest_Å": 0.28}], "from_the_starting_surface": [{"leaves_as": "Zr(g)", "its_unpaired_electrons_in_r²SCAN+rVV10": 4, "energy_eV": {"r²SCAN+rVV10": 8.88, "RPBE": 8.31, "rev-vdW-DF2": 9.48}, "methods_on_the_sign": "they agree", "bonds_cut": {"Zr–N": 5}, "atoms_tried": 1, "largest_move_of_the_rest_Å": 0.18}]}, "the_modified_layer": {"about": "All in r²SCAN+rVV10, as means over each group. For the surface's own atoms, two numbers are the values before and after the modification. Bonds are judged by distance. A back bond joins two of the starting surface's atoms, other than H and terminal groups, and counts as broken once it's 25% longer or another atom has gone into it. ICOHP (more negative for a stronger covalent bond, and not a bond energy) and the bond order ICOBI come from our DFT code's own, still provisional projection, and compare only between bonds of the same elements. Bader's charges are left out where their basins are in doubt. Löwdin's depend on the projection, and show only trends.", "added_atoms": [{"atoms": "2 F, bonded to 2 Zr", "height_over_those_Å": 1.42, "Bader_charge_e": -0.79, "Löwdin_charge_e": -0.49, "F–Zr": {"length_Å": 2.18, "ICOHP_eV": -3.34, "ICOBI": 0.38}}, {"atoms": "1 F, bonded to 1 Zr", "height_over_those_Å": 1.96, "Bader_charge_e": -0.75, "Löwdin_charge_e": -0.49, "F–Zr": {"length_Å": 1.956, "ICOHP_eV": -6.21, "ICOBI": 0.76}}], "lowest_and_highest_added_atom_over_the_starting_top_Å": [1.36, 2.07], "mean_distance_to_the_nearest_like_added_atom_Å": {"F": 3.04}, "the_surface's_atoms": [{"atoms": "5 Zr, bonded to 1 F of the added atoms", "rise_Å": 0.13, "Bader_charge_e": [1.99, 2.01], "change_of_Löwdin_charge_e": 0.12, "back_bonds_an_atom": {"before": 5.0, "kept": 4.2, "lost_in_the_exchange": 0.8}, "kept_back_bonds": {"to": "N", "length_Å": [2.263, 2.286], "ICOHP_eV": [-3.71, -3.47], "ICOBI": [0.586, 0.544]}}], "broken_back_bonds_in_the_cell": 0}, "levels_eV": {"work_function_before_and_after": {"r²SCAN+rVV10": [2.29, 3.55], "RPBE": [2.13, 3.42], "rev-vdW-DF2": [2.72, 3.88]}, "its_change": {"r²SCAN+rVV10": 1.26, "RPBE": 1.3, "rev-vdW-DF2": 1.16}}, "other_structures": {"others_that_r²SCAN+rVV10_relaxed_to_within_0.01_to_0.2_eV_a_cell": 0, "some_with_other_sites_or_bonds (which needn't be the next lowest)": [{"r²SCAN+rVV10_energy_above_this_one_eV_a_cell": 0.37, "added_atoms": "3 F bonded to 1 Zr. Broken bonds of the surface's own: 0."}, {"r²SCAN+rVV10_energy_above_this_one_eV_a_cell": 1.88, "added_atoms": "2 F bonded to 1 Zr; 1 F bonded to 6 Zr, with at least one of those over 0.6 Å above it. Broken bonds of the surface's own: 0."}]}, "structure": {"about": "Relaxed in r²SCAN+rVV10, in Cartesian Å, and without its 32 deepest atoms.", "cell": [[9.154, 0.0, 0.0], [0.0, 9.154, 0.0], [0.0, 0.0, 26.0]], "added": ["F 6.88 6.88 10.98", "F 8.24 3.18 10.28", "F 0.90 1.39 10.28"], "others": ["Zr 6.84 6.89 9.03", "N 2.23 4.53 8.95", "N 6.91 0.06 8.88", "N 4.58 2.28 8.88", "Zr 6.83 2.35 8.87", "Zr 9.10 4.61 8.86", "Zr 0.07 9.12 8.86", "Zr 2.33 2.23 8.86", "N 4.57 6.87 8.84", "N 0.01 6.86 8.84", "N 2.39 9.04 8.80", "N 6.77 4.67 8.76", "Zr 2.31 6.82 8.75", "Zr 4.60 9.14 8.75", "Zr 4.54 4.59 8.75", "N 6.85 2.29 6.65", "N 6.87 6.88 6.64", "N 0.00 9.13 6.64", "N 9.14 4.59 6.63", "N 2.31 2.28 6.63", "N 2.29 6.86 6.62", "N 4.59 9.15 6.61", "N 4.57 4.58 6.60", "Zr 9.15 2.29 6.58", "Zr 2.25 4.54 6.58", "Zr 6.90 0.01 6.57", "Zr 4.58 2.29 6.57", "Zr 2.27 0.01 6.56", "Zr 9.13 6.86 6.56", "Zr 6.88 4.59 6.56", "Zr 4.60 6.86 6.54"]}, "run_times": ["r²SCAN+rVV10 relaxation of the starting surface in our DFT code, with other functionals' single points (64 atoms): 1,320 s on 16 vCPUs (AMD EPYC).", "r²SCAN+rVV10 relaxations of a gas in our DFT code, with other functionals' single points, 7 runs (1 to 4 atoms): 56 to 2,226 s each on 8 vCPUs (AMD EPYC, Intel Xeon).", "relaxations with the treatment undone, on the learned potential PET-MAD-S (1.6): 55 s on 32 vCPUs (AMD EPYC 9755).", "r²SCAN+rVV10 relaxations of the surfaces that products leave behind, in our DFT code, with other functionals' single points, 3 runs (62 to 64 atoms): 654 to 3,246 s each on 32 vCPUs (AMD EPYC 9755, Intel Xeon).", "basin hopping on the learned potentials PET-MAD-XS and PET-MAD-S (1.6), 2 runs (66 atoms): 485 to 671 s each on 16 vCPUs (Intel Xeon).", "r²SCAN+rVV10 relaxations of a coverage's candidates in our DFT code, with other functionals' single points (66 atoms): 4,957 s on 32 vCPUs (Intel Xeon).", "relaxations with a learned potential, and not DFT (66 atoms): 1 s on one shared H100."]}